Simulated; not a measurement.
{"formula": "AgMn2Se4", "space_group": "P2/m", "property": "plasma frequency and Fermi velocity", "method": {"name": "r²SCAN", "program": "The DFT code and BoltzTraP2 26.3.1", "known_error": "In our tests on 28 metals, its plasma frequencies missed the measured ones by 13% in the median and were mostly too high, most of all in the magnets Fe and FeSn, at 1.7 and 2.6 times the measured."}, "notes": ["BoltzTraP2 interpolated the bands from 2638 irreducible k-points. The sums over the Fermi surface are at 300 K, without spin–orbit coupling. The plasma frequency is Drude's, unscreened. All electrons are taken to have one mean free path λ, which isn't calculated. Correlations that make electrons heavier are left out.", "These are the figures of the magnetic order that is given, and can change much with that order.", "The remaining notes are on the crystal's structure and ground state.", "Without a U, r²SCAN can turn an insulating sulfide or selenide with moments into a metal, as r²SCAN did GaV₄S₈ in our tests, though most such metals had no gap in HSE06 either.", "r²SCAN can give a metal moments that are too large, or that the real one lacks, and can choose the wrong order."], "values": {"plasma_frequency_eV": 2.61, "rms_fermi_velocity_1e5_m_per_s": 4.31, "resistivity_times_mean_free_path_1e-16_ohm_m2": 33.1, "lowest_plasma_frequency_eV": 2.35, "highest_plasma_frequency_eV": 2.84, "resistivity_times_mean_free_path_along_best_axis_1e-16_ohm_m2": 29.4, "resistivity_times_mean_free_path_along_worst_axis_1e-16_ohm_m2": 39.5, "spin_polarisation_of_current_percent": 100}, "structure": {"cell": {"a": 6.356, "b": 3.699, "c": 6.489, "beta": 91.78}, "sites": [["Ag", "1a", 0, 0, 0], ["Mn", "1c", 0, 0, 0.5], ["Mn", "1h", 0.5, 0.5, 0.5], ["Se", "2m", 0.3264, 0, 0.2877], ["Se", "2n", 0.1732, 0.5, 0.7233]], "relaxed_in": "r²SCAN", "starting_structure": "a calculated one from the Alexandria database"}, "ground_state": {"method": "r²SCAN", "program": "dft", "energy_above_hull_meV_per_atom": 21, "magnetic_order": "ferromagnetic"}, "notes_on_the_results": {"notes": ["The plasma frequency is 2.84 eV along b, 2.62 at 5° from [10−1] and 2.35 at 6° from [101], with a root mean square of 2.61.", "The resistivity times λ is 29.4 × 10⁻¹⁶ Ω m² along b, 32.0 at 18° from c and 39.5 at 18° from the normal to the bc plane, with a harmonic mean of 33.1.", "The mean plasma frequency is 2.61 eV for the majority spin and 0.01 eV for the minority spin, which add in squares. In these sums the two spins have 0.31 and 0.00 states per eV and atom. With one relaxation time, the current's spin polarisation is 100%, in favour of the majority spin.", "The remaining notes are on the crystal's structure and ground state.", "The crystal lies 21 meV per atom above another structure of this formula, one from Alexandria in space group Fd-3m."]}, "run_times": {"this_property": ["r²SCAN single point with band energies, 11 runs (7 atoms, 560 k-points, spin-polarised): from 14 s (bands at 138 k-points) to 35 s (bands at 659 k-points) on 16 vCPUs, summing to 4.5 min.", "BoltzTraP2, band interpolation and Boltzmann transport, 4 runs (7 atoms, 8 bands): from 4 s (138 irreducible k-points) to 37 s (2,638 irreducible k-points) on 4 vCPUs (AMD EPYC), summing to 50 s.", "Together these used 75 vCPU-minutes."]}}